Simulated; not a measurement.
{"formula": "AgBi2PtO6", "space_group": "R3", "property": "electric field gradients and quadrupole couplings", "method": {"name": "r²SCAN", "program": "dft", "known_error": "In our tests on 74 crystals, 83 quadrupole couplings of various elements lay typically 10% from the measured ones, and within 25% four times in five, though small ones can be far off."}, "notes": ["The gradients are for atoms at rest. Vzz is the tensor's principal value of largest size. A coupling is the size of eQVzz/h, for the isotope's tabulated quadrupole moment Q (Stone, IAEA, INDC(NDS)-0833, 2021, and for Bi arXiv:2503.19488). A site's number counts its element's sites in the structure's order. The gradients are calculated with harder PAW data than usual, which can change the gradients at elements other than Bi by about a tenth.", "Spin–orbit coupling is left out, which can move the gradients at and beside Bi and Pt. In our tests it moved some heavy elements' by next to nothing, and Bi's in Bi₂Se₃ by over half."], "caution": "Some of these results are doubtful; see the notes after them.", "values": {"sites": {"Ag": {"Vzz_1e21_V_per_m2": 8.09, "asymmetry": 0.0}, "Bi1": {"Vzz_1e21_V_per_m2": 16.7, "asymmetry": 0.0, "Vzz_axis": "along c", "isotope": "209Bi", "quadrupole_coupling_size_MHz": 171, "highest_NQR_line_MHz": 28.5}, "Bi2": {"Vzz_1e21_V_per_m2": 1.47, "asymmetry": 0.0, "Vzz_axis": "along c", "isotope": "209Bi", "quadrupole_coupling_size_MHz": 15.0, "highest_NQR_line_MHz": 2.5}, "Pt": {"Vzz_1e21_V_per_m2": null}, "O1": {"Vzz_1e21_V_per_m2": -8.53, "asymmetry": 0.85, "isotope": "17O", "quadrupole_coupling_size_MHz": 5.28, "highest_NQR_line_MHz": 1.43}, "O2": {"Vzz_1e21_V_per_m2": -8.19, "asymmetry": 0.96, "isotope": "17O", "quadrupole_coupling_size_MHz": 5.07, "highest_NQR_line_MHz": 1.35}}}, "structure": {"cell": {"a": 5.749, "c": 15.096}, "sites": [["Ag", "3a", 0, 0, 0], ["Bi", "3a", 0, 0, 0.219], ["Bi", "3a", 0, 0, 0.7371], ["Pt", "3a", 0, 0, 0.5318], ["O", "9b", 0.05, 0.3497, 0.1285], ["O", "9b", 0.0668, 0.6719, 0.2823]], "relaxed_in": "r²SCAN", "starting_structure": "a calculated one from the Alexandria database"}, "ground_state": {"method": "r²SCAN", "program": "dft", "energy_above_hull_meV_per_atom": 94, "magnetic_order": "none"}, "notes_on_the_results": {"notes": ["In 10²¹ V/m², Vzz comes out as +4.95 (asymmetry 0.00) at Pt. That isn't given as a value, since it's what is left of large parts that cancel, on which our codes have disagreed.", "By Löwdin's projections, Bi1's p orbital along the axis of Vzz holds 0.52 electrons, and the two across it 0.55 each on average; Bi2's p orbital along the axis of Vzz holds 0.55 electrons, and the two across it 0.54 each on average. These counts move charge from anions to cations, so they compare only between sites with like neighbours, and to about 0.03 electron. In our tests an imbalance of under 0.2 electron followed the gradient poorly.", "At Ag, O1 and O2, a coarser mesh of k-points may change the gradient by up to a quarter, or by 0.04 × 10²¹ V/m² where it is small.", "Where the asymmetry is near 1, Vzz's sign and axis say little.", "The remaining notes are on the crystal's structure and ground state.", "The crystal's relaxation moved far from the starting structure."]}, "run_times": {"this_property": ["r²SCAN single point with electric field gradients, 2 runs (10 atoms, 800 eV cutoff): 41 s (11×11×11 k-mesh) and 94 s (14×14×14 k-mesh) on 16 vCPUs (Intel Xeon).", "r²SCAN single point (10 atoms, 9×9×9 k-mesh): 16 s on 16 vCPUs (Intel Xeon).", "Together these used 40 vCPU-minutes."]}}